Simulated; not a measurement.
{"formula": "RhPt3B2", "space_group": "C2/m", "property": "orbital make-up of the electronic states", "method": {"name": "r²SCAN, with Löwdin's projections of the states", "program": "our DFT code", "known_error": "In our tests on 61 crystals, our DFT code and VASP agreed within 0.05 eV on a centre and 1 point on a share nine times in ten, but another choice of orbitals often changes a share by 10 to 60% of itself, and typically moves a centre by 0.1 eV, or by 0.3 for an early metal's d and 0.7 for a metal's p."}, "notes": ["Our DFT code projects the states on free atoms' orbitals, made orthogonal by Löwdin's method, and our own script averages over energy, so counts and shares are approximate.", "A shell's centre is the mean energy of the middle 80% of its filled states, over all its element's atoms, and its marks are the means around their 10% and 90% points. Its count includes its share of the bonds, so a formally empty shell has one too.", "Energies are from the Fermi level, and states are counted down to −12 eV, or −17 for B 2p. A shell may have gaps between its marks, so its centre is a mean and needn't be a level. Weight in a distant band can pull a mark far out, and the centre too.", "Densities of states are of both spins, and are converged to about 5%, except beside narrow peaks and in dips. Those at the Fermi level are averaged over about 0.1 eV, so beside a steep edge they take in its tail.", "The rest of the states lies in shells that aren't named, such as most elements' outer s, or in no orbital, as between the atoms. Most metals' empty p shells aren't projected on, so their neighbours' counts and shares take in part of that weight.", "These states are calculated without spin–orbit coupling, which would split Pt 5d."], "caution": "The crystal's structure or ground state is in some doubt; see the notes after the results.", "structure": {"cell": {"a": 12.514, "b": 3.336, "c": 8.115, "beta": 115.38}, "sites": [["Rh", "4i", 0.0672, 0, 0.1869], ["Pt", "4i", 0.183, 0, 0.5581], ["Pt", "4i", 0.3049, 0, 0.9275], ["Pt", "4i", 0.4389, 0, 0.3066], ["B", "4i", 0.1136, 0, 0.9], ["B", "4i", 0.3735, 0, 0.6372]], "relaxed_in": "r²SCAN", "starting_structure": "a calculated one from the Alexandria database"}, "values": {"filled_shells": {"Rh 4d": {"electrons_per_atom": 8.2, "centre_eV": -3.15, "lower_mark_eV": -6.4, "upper_mark_eV": -1.1}, "Pt 5d": {"electrons_per_atom": 8.9, "centre_eV": -3.98, "lower_mark_eV": -6.9, "upper_mark_eV": -1.6}, "B 2p": {"electrons_per_atom": 2.4, "centre_eV": -5.52, "lower_mark_eV": -7.6, "upper_mark_eV": -2.1}}, "states_at_the_fermi_level_per_eV_per_atom": 0.35, "mean_states_per_eV_per_atom_in_ranges_from_the_fermi_level": {"−1.5 to 0 eV": 0.45, "−0.3 to 0 eV": 0.35, "0 to 0.3 eV": 0.29, "0 to 1.5 eV": 0.24}, "shares_at_the_fermi_level_percent": {"Pt 5d": 46, "Rh 4d": 27, "B 2p": 7, "the rest": 20}, "states_at_the_fermi_level_per_eV_per_atom_of_its_element": {"Rh 4d": 0.56, "Pt 5d": 0.32, "B 2p": 0.072}}, "ground_state": {"method": "r²SCAN", "program": "our DFT code", "energy_above_hull_meV_per_atom": 31, "magnetic_order": "none"}, "notes_on_the_results": {"notes": ["Within 1.5 eV of the Fermi level the density of states, per eV and atom and averaged over about 0.1 eV, is highest (1.09) at the lower end of that range. Within 1.5 eV of the Fermi level it is lowest (0.19) at +1.30 eV.", "The remaining notes are on the crystal's structure and ground state.", "Started from a learned potential's guess instead, DFT relaxes the crystal into another form, with space group C2/m and 12.93 Å³ per atom, which is 16 meV per atom lower, and which the energy above the hull doesn't count.", "Another structure of this formula, one from OQMD in space group Pm, lies 7 meV per atom below the crystal."]}, "run_times": {"this_property": ["Our DFT code, r²SCAN single point with density of states (12 atoms, 12×12×12 k-mesh, 21×21×21 k-mesh for the density of states): 10 min on 16 vCPUs (Intel Xeon)."]}}